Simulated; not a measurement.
{"film": "amorphous In–Ga–Zn oxide (In:Ga:Zn = 1:3:2)", "atoms_in_a_cell": {"In": 12, "Ga": 36, "Zn": 24, "O": 96}, "method": "Plane-wave PAW calculations in our DFT code, on periodic amorphous cells of about 72 metal atoms, which a learned potential quenched and r²SCAN relaxed. The other methods are single points there, and the nuclei are at rest. DD-PBE0 has 1/ε∞ of exact exchange, and HISS is a double range-separated hybrid. DD-RSH-CAM has Thomas and Fermi's range here, counting the d shells, which isn't fitted to ε(q) as the published method's is. In the gaps that share is 0.294 and that range 1.29 Å⁻¹, while for ε∞ DD-PBE0's share is 1.11 over r²SCAN's ε∞ of the cell. The structures are from the one k-point (¼, ¼, ¼), and the levels and masses from a 2×2×2 mesh that includes Γ. Permittivities are by perturbation theory, with the field on a shifted 2×2×2 mesh. The middle of the smooth cutoff is at 540 eV, or 510 in the hybrids and 570 in TASK, and the ageing's trials were at 330.", "film's_making": "The film is modelled by 8 cubic, periodic and stoichiometric cells of 168 atoms, with no surface and no hydrogen of their own. A learned potential cooled each from a melt, at 10 K/ps from 1,900 to 700 K, at no pressure. r²SCAN relaxed the cells to zero pressure, though a cube keeps a shear stress of about 1 GPa, and aged them: it put a vacancy (neutral, and +2) or a proton at each O, or a hydride beside each metal atom, relaxed, undid that and relaxed again, and kept any form that was over 0.04 eV lower with no O–O or metal–metal bond. A wider search can still find lower ones. A sputtered or ALD film isn't made so, and its structure may differ.", "definitions": "The gap is from the highest filled level to the lowest empty one. The former is a localised tail state, so it isn't a Tauc gap. An edge's zero is the electrostatic potential within 0.5 Å of the O nuclei, less the free atom's, as a mean. It depends on the PAW datasets, so only changes between films in one method mean anything. Those aren't band offsets, since the zero moves with O's neighbours, as a core level does. The mass is the mean of three at the conduction band's minimum, with no carriers. The ions' part is harmonic and at fixed strain, and one soft mode can raise it greatly, so a film's is its cells' median. A metal atom is bonded to each O within 2.65 Å for In, 2.4 for Ga and 2.5 for Zn. The number of atoms that a state is spread over is the inverse of the sum of their shares' squares. Bragg strength is the mean of the three largest |⟨exp(ik·r)⟩|², and crystal-like atoms are counted by Steinhardt's q₆, each for the more ordered of the cations and the anions. A cell that passed 0.35 or 25% was dropped.", "known_errors": "In one cell of InGaZnO₄, Γ alone gave gaps within 0.05 eV (1.1%) of this mesh's in r²SCAN, TASK, HSE06, PBE0, DD-RSH-CAM and G₀W₀, and finer meshes raised r²SCAN's ε∞ by 0.4%. G₀W₀'s gap there, at Γ, was 21% wider from HSE06 than from r²SCAN. Before any ageing, eight cells of InGaZnO₄ that were three times as large had mean gaps at Γ 11 ± 4% narrower in r²SCAN and 7 ± 2% in HSE06 than eight of this size (with standard errors). So the gap isn't converged in size, probably since a larger cell holds a deeper tail state. In r²SCAN those cells were 1.3 ± 0.8% denser, and their mean bonds 0.1 to 0.2% longer. For ten cells drawn at random across the films, r²SCAN in VASP (at 600 eV, with its own PAW datasets) gave gaps at Γ 1.2 to 2.7% narrower than our DFT code's, and pressures of 0.8 to 1.1 GPa, which our DFT code's stiffnesses turn into 0.8 to 1.2% more volume. With harder datasets, at 750 eV and Γ alone, one of them had −0.6 GPa.", "lab_check": "Against measured films, r²SCAN's densities of InGaZnO₄, In₂O₃ and Ga₂O₃ were 2.3% off and the peaks of six bond lengths 0.9% (root mean squares), within our bars of 5 and 2%. Ten measured gaps, of eight compositions from In:Ga:Zn 1:0:1 to Ga₂O₃, were compared with the nearest of ours. On average HSE06's were 21% too narrow, which misses our bar of 15%, r²SCAN's 56%, TASK's 25% and those of G₀W₀ on r²SCAN 6%, while HISS's were 8% too wide, DD-PBE0's 9% and DD-RSH-CAM's 34%. A measured gap is an extrapolated onset, which leaves out the tail states that set these. HSE06's changes with composition were off by 18% of the measured changes (0.14 eV), within our bar of 50%. With no bar set, for InGaZnO₄ and Ga₂O₃ the root of DD-PBE0's ε∞ was 3 to 5% under the refractive index at 620 to 980 nm, and that ε∞ with the ions' part was 1 and 10% over the static permittivity. The masses and edges weren't checked.", "cell": 4, "structure_in_r²SCAN": {"cube's_side_Å": 12.9185, "positions_Å": ["In 5.768 8.058 5.884", "In 10.133 11.257 7.626", "In 3.841 10.368 8.615", "In 2.260 4.766 2.417", "In 11.385 7.855 7.655", "In 10.851 1.977 7.640", "In 2.668 11.312 1.163", "In 5.482 5.756 8.120", "In 2.730 8.169 6.804", "In 1.834 2.428 6.706", "In 9.014 12.051 1.394", "In 5.963 11.694 11.727", "Ga 10.966 7.703 12.428", "Ga 11.069 1.743 0.893", "Ga 2.197 6.887 12.583", "Ga 2.402 3.858 12.049", "Ga 8.466 11.494 10.096", "Ga 3.406 0.991 12.094", "Ga 5.346 6.753 2.816", "Ga 1.647 11.447 10.925", "Ga 6.413 11.224 7.624", "Ga 10.444 4.747 5.417", "Ga 5.447 2.762 7.127", "Ga 5.739 11.998 1.915", "Ga 8.279 7.545 8.218", "Ga 1.627 8.475 10.079", "Ga 4.884 3.141 10.295", "Ga 7.500 3.818 12.039", "Ga 3.387 0.612 8.845", "Ga 5.630 3.889 2.008", "Ga 2.405 12.708 4.107", "Ga 10.453 2.736 10.714", "Ga 12.581 12.912 5.640", "Ga 6.700 1.834 3.963", "Ga 10.345 4.818 0.267", "Ga 6.003 8.524 10.419", "Ga 7.572 1.634 9.514", "Ga 8.098 9.206 12.634", "Ga 0.536 10.183 7.343", "Ga 10.323 11.591 4.227", "Ga 3.728 2.634 4.396", "Ga 0.409 2.934 9.406", "Ga 0.012 7.360 2.089", "Ga 12.107 11.906 1.453", "Ga 9.174 8.805 5.279", "Ga 12.257 3.973 2.790", "Ga 11.719 10.166 10.066", "Ga 7.008 4.899 4.971", "Zn 4.800 8.808 0.485", "Zn 1.443 1.585 1.653", "Zn 2.842 8.227 3.220", "Zn 7.444 6.332 0.759", "Zn 8.023 0.820 6.508", "Zn 11.208 12.667 11.408", "Zn 10.559 5.030 8.623", "Zn 7.274 11.217 4.625", "Zn 4.214 10.328 4.163", "Zn 9.984 1.774 3.825", "Zn 4.765 0.118 6.207", "Zn 0.614 10.285 3.425", "Zn 12.912 7.361 5.060", "Zn 5.045 6.024 11.720", "Zn 0.182 0.066 8.792", "Zn 8.964 6.484 3.141", "Zn 7.069 9.176 2.769", "Zn 8.315 6.703 10.790", "Zn 12.727 5.566 10.624", "Zn 10.270 9.218 2.291", "Zn 0.314 5.515 7.178", "Zn 0.403 9.348 12.810", "Zn 3.266 5.732 5.351", "Zn 6.486 1.306 0.680", "O 11.689 6.067 5.871", "O 2.595 10.219 2.956", "O 5.298 1.919 5.211", "O 5.495 5.579 1.392", "O 7.282 7.337 2.382", "O 9.177 6.212 9.157", "O 1.862 9.721 11.485", "O 2.579 11.900 9.423", "O 0.614 8.338 3.542", "O 8.799 5.360 4.762", "O 6.694 3.666 3.514", "O 5.060 0.484 12.577", "O 7.388 9.185 4.889", "O 3.960 3.364 2.697", "O 5.494 9.652 7.368", "O 3.916 1.557 10.370", "O 11.550 4.014 9.975", "O 5.434 6.817 9.950", "O 10.731 11.789 0.237", "O 4.163 4.248 11.542", "O 6.833 1.689 7.831", "O 7.127 12.357 0.676", "O 12.554 0.766 1.464", "O 12.625 8.888 6.348", "O 1.318 7.904 0.904", "O 1.624 1.402 8.733", "O 9.159 7.770 12.232", "O 9.189 5.605 1.405", "O 1.538 6.609 6.091", "O 9.303 2.202 9.394", "O 9.752 0.311 7.175", "O 6.682 3.144 0.642", "O 0.788 11.900 4.586", "O 0.803 3.834 7.834", "O 5.214 10.215 10.356", "O 2.442 2.264 0.038", "O 0.348 9.451 9.101", "O 4.712 8.393 2.348", "O 2.333 1.482 4.824", "O 11.444 5.954 12.192", "O 12.439 11.776 7.298", "O 7.732 8.395 9.763", "O 12.744 1.548 6.523", "O 11.017 3.528 4.078", "O 12.788 11.785 10.501", "O 6.930 6.931 7.203", "O 7.092 5.604 11.902", "O 9.694 1.141 1.940", "O 2.310 10.227 6.986", "O 4.862 12.221 8.142", "O 10.289 11.668 10.020", "O 9.454 7.953 6.857", "O 1.130 3.935 10.770", "O 8.081 11.040 8.351", "O 8.576 9.822 1.408", "O 11.094 0.260 4.593", "O 7.896 10.696 11.618", "O 3.921 12.060 4.845", "O 3.069 3.862 5.589", "O 3.268 6.267 3.402", "O 5.910 6.329 4.514", "O 6.699 2.852 10.672", "O 8.701 11.726 3.433", "O 2.331 12.432 12.293", "O 4.215 6.680 6.789", "O 8.294 1.636 4.775", "O 11.987 1.579 9.377", "O 9.930 8.074 3.797", "O 11.477 8.120 1.252", "O 3.868 1.617 7.324", "O 2.096 5.176 0.372", "O 1.200 6.955 11.012", "O 7.325 0.021 10.391", "O 10.680 9.534 8.676", "O 6.274 4.296 6.517", "O 0.597 10.793 1.166", "O 4.858 3.837 8.631", "O 9.947 10.491 5.651", "O 6.427 8.456 12.337", "O 10.341 3.876 7.044", "O 3.891 7.442 12.364", "O 10.962 1.528 11.996", "O 12.208 6.309 8.709", "O 0.107 5.667 2.745", "O 5.939 0.843 2.588", "O 11.399 3.560 1.167", "O 0.984 3.157 2.688", "O 11.808 9.107 11.582", "O 3.033 8.426 8.935", "O 3.895 8.653 5.022", "O 4.727 10.905 0.664", "O 5.974 10.757 3.216", "O 11.415 10.823 2.893", "O 9.346 3.763 11.969", "O 6.729 12.253 6.098", "O 2.563 0.138 2.299"], "greatest_shear_stress_from_being_held_cubic_GPa": 1.3}, "network_in_r²SCAN": {"percent_of_atoms_by_their_number_of_bonds": {"In": {"5": 58, "6": 42}, "Ga": {"4": 83, "5": 17}, "Zn": {"4": 83, "5": 17}, "O": {"3": 72, "4": 28}}, "bonds'_quartiles_Å": {"In–O": [2.088, 2.146, 2.221], "Ga–O": [1.832, 1.854, 1.883], "Zn–O": [1.942, 1.992, 2.051]}, "percent_of_linked_polyhedra_that_share": {"a corner": 89, "an edge": 11, "a face": 0}, "radius_of_a_cell's_widest_void_to_the_nuclei_Å": 2.8, "Bragg_strength": 0.18, "percent_of_crystal-like_atoms": 1, "mean_Bader_charges_e": {"In": 1.95, "Ga": 1.95, "Zn": 1.33, "O": -1.31}}, "edge_states_in_HSE06": {"highest_filled": {"atoms_that_it_is_spread_over": 10, "percent_on": {"In": 1, "Ga": 2, "Zn": 17, "O": 81}}, "lowest_empty": {"atoms_that_it_is_spread_over": 150, "percent_on": {"In": 13, "Ga": 21, "Zn": 15, "O": 51}}}, "warnings_on_these_values": ["permittivities: soft_polar_mode"], "values": {"gap, in eV": {"r²SCAN": 1.77, "TASK": 2.82, "HSE06": 2.94, "HISS": 3.84, "DD-PBE0": 4.08, "DD-RSH-CAM": 4.88, "G₀W₀ on r²SCAN": 3.55}, "valence edge against a reference at the O atoms, in eV": {"r²SCAN": -10.18, "TASK": -10.67, "HSE06": -11.03, "HISS": -12.01, "DD-PBE0": -11.76, "DD-RSH-CAM": -12.57}, "conduction edge against a reference at the O atoms, in eV": {"r²SCAN": -8.41, "TASK": -7.85, "HSE06": -8.09, "HISS": -8.17, "DD-PBE0": -7.68, "DD-RSH-CAM": -7.69}, "electron's effective mass, in m₀": {"r²SCAN": 0.263, "TASK": 0.322, "HSE06": 0.287}, "optical permittivity ε∞": {"r²SCAN": 3.72, "DD-PBE0": 3.34}, "ions' part of the static permittivity": {"r²SCAN": 7.4}, "density, in g/cm³": {"r²SCAN": 5.39}, "mean In–O bond, in Å": {"r²SCAN": 2.171}, "mean Ga–O bond, in Å": {"r²SCAN": 1.872}, "mean Zn–O bond, in Å": {"r²SCAN": 2.004}, "mean number of bonds of In": {"r²SCAN": 5.42}, "mean number of bonds of Ga": {"r²SCAN": 4.17}, "mean number of bonds of Zn": {"r²SCAN": 4.17}, "mean number of bonds of O": {"r²SCAN": 3.28}}, "ageing_in_r²SCAN": {"trials": 360, "of_which_lowered_the_cell": 0, "lower_forms_taken": 0, "each_cell's_fall_in_energy_eV": [0.0], "like_trials_afterwards_at_random_sites": 24, "falls_of_over_0.04_eV_in_those": []}, "note_on_the_runs": "A run of the ageing, or of its test, holds dozens to hundreds of relaxations, of which only the longest gives the steps and atoms below. A figure in a warning there is one run's.", "run_times": ["anneals by molecular dynamics, and relaxations with a learned potential, and not DFT, 7 runs (168 atoms): 122 to 1,070 s each on one shared H100.", "r²SCAN relaxation of the atoms and the volume, in our DFT code (168 atoms): 15 s on one H200.", "r²SCAN relaxations that age the cell, in our DFT code, 2 runs (167 atoms): 42 to 1,214 s each on one H200.", "permittivities by perturbation theory, in r²SCAN and then DD-PBE0, in our DFT code (168 atoms): 175 s on one H200.", "single points in r²SCAN, TASK, HSE06, HISS, DD-PBE0, DD-RSH-CAM, with the search for lower states, in our DFT code (168 atoms): 189 s on one H200.", "G₀W₀ on r²SCAN, in our DFT code (168 atoms): 60 s on one H200.", "effective masses by perturbation theory, in r²SCAN, TASK and HSE06, in our DFT code (168 atoms): 21 s on one H200.", "r²SCAN relaxations that test the cell's ageing, in our DFT code (167 atoms): 91 s on one H200."]}